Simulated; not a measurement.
{"material": "amorphous SiO₂/largely crystalline HfO₂ with an oxide layer of 75% Al and 25% Lu", "family": "dipole layers between amorphous silica and largely crystalline hafnia", "design": {"dopant": "Al", "codopant": "Lu", "share": 25}, "added_cations_1e14_per_cm2": {"Al": 5.44, "Lu": 1.81}, "method": "Learned potentials made this structure. NEP89 quenched the two films, and PET-MAD relaxed them, and then, with every mass set to 25 u, melted the middle of the stack at 5000 K, held it at 3200 K for 4.5 ps, cooled it to 1400 K in 9 ps and then to 100 K, and relaxed it. r²SCAN at 500 eV (PAW, Γ point, dipole correction) then relaxed it for up to 12 steps, towards 0.12 eV/Å. Atoms tagged 0 stayed where the potentials put them, and those tagged 2 moved as one body. The undoped stacks' and crystalline oxides' values were calculated beforehand in the DFT code, with the same PAW files. A threshold shift is the vacuum step of a blank, which is the same stack with a layer of HfO₂, less this stack's.", "check_against_measurements": "This method missed its check: for six elements, differences between mean shifts were 0.32 V off, where 0.25 was allowed and predicting no change gives 0.44. That supports a large change's direction, and not its size. The other quantities are unchecked. Measured with Al alone, in other stacks: +40 mV for each 10¹⁴/cm² (Suarez-Segovia et al., IEEE Electron Device Letters), and +0.12 V for 0.56 nm of its oxide (Zheng et al., IEEE Transactions on Electron Devices, 2022). No measured shift was compared for Lu.", "limits": "There is no silicon channel, gate metal or fixed charge, and the layer was put at the interface by hand. The potentials have no explicit long-range electrostatics. PET-MAD's energies favour large dipoles more than r²SCAN's do, so it probably exaggerates differences between layers. The slab's free faces can set its gap. The melt's height is fixed by an assumed volume for each oxide, which the added thickness mostly repeats.", "note": "This is one small glass. Its step scatters from glass to glass by 0.6 to 1.2 V, depending on the layer, so only the mean of many is a prediction. A state's shares are as the DFT code divides it among the atoms, and another division would give other shares.", "zero_of_the_shifts": "The blank only adds HfO₂ to HfO₂, which should shift nothing, yet its vacuum step lies 0.26 ± 0.05 V from that of the stack with no layer, for an unknown cause. So the zero of these shifts is unsure by about that much, and those from the blank were mostly more negative than the measured ones. This layer's mean shift is negative from the blank and positive from the stack with no layer, so the calculation doesn't show which way it moves a threshold.", "threshold_shift_of_all_cells_V": {"mean": -0.041, "standard_error": 0.077, "cells": 127, "mean_from_the_stack_with_no_layer": 0.223}, "r2SCAN": {"vacuum_step_hafnia_less_silica_eV": -0.806, "slab_gap_eV": 4.477, "highest_filled_state_shares": {"Si": 0.0, "O": 0.95, "Hf": 0.05, "Al": 0.0, "Lu": 0.0}, "lowest_empty_state_shares": {"Si": 0.0, "O": 0.4, "Hf": 0.58, "Al": 0.01, "Lu": 0.01}, "threshold_shift_V": -1.046, "largest_force_left_eV_per_angstrom": 0.097, "dopants": {"Al": {"effective_coordination_number": 4.45, "oxygen_bond_angstrom": 1.816, "share_of_its_oxygens_on_Si": 0.23, "share_of_its_oxygens_on_Hf": 0.73}, "Lu": {"effective_coordination_number": 4.96, "oxygen_bond_angstrom": 2.194, "share_of_its_oxygens_on_Si": 0.17, "share_of_its_oxygens_on_Hf": 0.75}}, "Si_O_Si_bridges": 41, "oxygens_on_one_Si": 14, "O_O_bonds": 0}, "structure_from_the_learned_potentials": {"cell_angstrom": [10.5, 10.5, 29.0], "elements": "Si Si Si O O O O O Si O O O O O O O O O Si O Si O O O Si O O O O O Si O Si O O Si Si O Si Si Si O O O Si O O O Si O O Si O Si Si O O O O O O O O Si O O O Si Si O Si Si Hf O O Hf Hf O Hf O O O O O O Hf O Hf O Hf Hf O O Hf Hf O O O O Hf O O Hf O O O O Hf Hf Hf O Hf O O O O O Hf O O O O O Hf O Hf Hf O Hf O O O Hf O Hf O O O O O Hf O O O O Al Al O O O O Lu Al O Al O Lu O O Al O O O Al", "tags": "10100011001001011011010010101011010110001111011001101101000110010101100012212221222112122222121212221112112111221111212111212122111122222121112111111111111111111111", "positions_angstrom": [[6.676, 7.668, 10.919], [5.356, 6.507, 6.089], [5.463, 1.671, 9.437], [4.18, 5.397, 5.928], [1.628, 4.806, 5.857], [1.114, 8.47, 8.023], [4.638, 2.755, 10.278], [5.995, 4.196, 12.075], [8.049, 5.33, 6.301], [6.78, 2.412, 8.754], [10.054, 0.417, 12.343], [6.089, 2.103, 6.237], [2.906, 4.525, 8.152], [3.811, 3.566, 12.717], [0.042, 10.028, 6.224], [9.028, 2.938, 12.918], [7.489, 6.507, 10.118], [6.75, 5.894, 5.496], [2.893, 5.618, 9.357], [7.38, 9.1, 11.186], [1.043, 8.726, 6.431], [5.348, 8.016, 10.066], [2.514, 9.02, 5.872], [9.442, 9.755, 8.557], [0.466, 1.912, 9.684], [4.476, 9.098, 7.775], [6.555, 6.856, 12.322], [7.927, 3.803, 6.809], [1.905, 9.962, 12.836], [8.487, 1.21, 7.006], [0.537, 4.63, 10.638], [1.053, 3.397, 9.726], [0.017, 8.71, 9.181], [0.658, 4.369, 12.195], [3.513, 2.834, 6.215], [6.385, 9.645, 14.653], [9.067, 1.639, 11.949], [0.571, 7.324, 5.771], [4.574, 1.642, 6.588], [4.758, 7.742, 8.609], [5.171, 3.836, 13.604], [1.439, 1.009, 10.615], [5.674, 0.43, 10.457], [5.821, 9.972, 13.132], [0.358, 5.767, 6.21], [9.488, 1.997, 10.401], [0.627, 9.116, 10.617], [5.62, 6.753, 7.672], [9.351, 6.058, 8.735], [1.51, 5.825, 10.155], [9.457, 4.979, 10.092], [4.083, 9.208, 6.194], [3.994, 5.226, 10.507], [2.107, 7.586, 15.942], [9.804, 0.37, 7.428], [9.702, 7.404, 9.492], [4.896, 7.964, 5.47], [0.142, 5.61, 7.83], [4.504, 1.344, 8.193], [7.55, 1.129, 12.007], [2.989, 3.4, 16.409], [0.369, 1.413, 8.133], [4.37, 0.25, 5.771], [4.504, 3.945, 11.29], [9.456, 5.36, 5.474], [3.239, 8.76, 15.769], [3.315, 7.041, 8.776], [0.916, 10.34, 11.635], [6.57, 10.399, 11.725], [8.207, 6.273, 7.621], [3.06, 4.377, 6.529], [7.349, 2.369, 7.218], [4.805, 8.827, 17.216], [9.884, 5.224, 23.474], [6.387, 8.031, 23.529], [7.896, 10.282, 19.314], [1.137, 9.182, 23.098], [9.886, 10.474, 23.475], [8.134, 3.931, 23.103], [2.935, 1.134, 19.914], [1.136, 7.712, 21.708], [1.134, 5.188, 21.516], [2.884, 5.224, 23.469], [2.119, 6.368, 14.878], [0.265, 0.653, 15.103], [2.886, 1.348, 21.999], [1.498, 4.335, 18.306], [8.138, 9.181, 23.102], [6.382, 2.781, 23.53], [6.385, 1.345, 22.005], [1.135, 3.932, 23.098], [8.133, 2.46, 21.716], [4.236, 3.756, 19.079], [2.886, 6.598, 22.0], [8.103, 5.889, 19.143], [4.644, 10.437, 21.517], [8.487, 8.396, 19.0], [2.886, 8.034, 23.525], [4.641, 5.188, 21.518], [4.636, 3.932, 23.1], [0.752, 8.439, 18.709], [3.009, 6.485, 19.873], [1.931, 10.278, 14.792], [8.136, 7.711, 21.714], [10.488, 4.334, 15.265], [6.049, 1.167, 19.976], [8.135, 5.185, 21.519], [1.338, 10.322, 19.339], [9.7, 8.204, 17.412], [2.741, 2.658, 18.248], [4.638, 7.712, 21.711], [9.883, 1.346, 22.002], [5.98, 9.615, 18.659], [9.913, 0.679, 19.713], [6.027, 8.2, 15.357], [6.418, 6.705, 19.948], [8.135, 10.436, 21.52], [1.729, 4.91, 16.182], [6.385, 5.222, 23.477], [3.404, 9.469, 18.648], [5.969, 2.554, 14.158], [4.4, 1.384, 17.858], [1.134, 10.437, 21.516], [7.731, 5.332, 11.733], [9.889, 8.033, 23.526], [6.046, 2.648, 18.542], [4.639, 9.182, 23.1], [1.133, 2.461, 21.708], [1.235, 6.249, 18.994], [9.172, 10.134, 17.163], [7.776, 1.602, 18.395], [9.927, 6.3, 19.866], [6.387, 6.595, 22.003], [4.636, 2.462, 21.71], [9.885, 6.597, 22.001], [6.386, 10.472, 23.478], [2.887, 10.474, 23.468], [6.591, 4.544, 18.802], [2.884, 2.784, 23.524], [0.086, 6.204, 17.064], [4.806, 5.689, 19.311], [8.176, 6.591, 17.151], [9.886, 2.783, 23.527], [2.454, 6.684, 17.284], [9.098, 4.186, 18.025], [10.015, 4.297, 13.51], [4.552, 0.12, 19.524], [1.24, 1.284, 17.947], [7.788, 4.613, 15.499], [5.928, 2.779, 16.56], [7.969, 9.88, 14.626], [9.668, 2.126, 17.787], [4.698, 1.547, 16.018], [5.122, 6.842, 17.568], [7.239, 2.953, 15.377], [5.617, 0.005, 15.853], [6.304, 6.182, 15.821], [8.96, 5.646, 13.143], [8.58, 1.969, 15.837], [9.116, 0.338, 15.486], [3.272, 1.092, 15.152], [0.785, 8.552, 15.87], [5.089, 5.052, 14.592], [9.205, 5.1, 16.493]]}, "structure_after_r2SCAN": {"cell_angstrom": [10.5, 10.5, 29.0], "elements": "Si Si Si O O O O O Si O O O O O O O O O Si O Si O O O Si O O O O O Si O Si O O Si Si O Si Si Si O O O Si O O O Si O O Si O Si Si O O O O O O O O Si O O O Si Si O Si Si Hf O O Hf Hf O Hf O O O O O O Hf O Hf O Hf Hf O O Hf Hf O O O O Hf O O Hf O O O O Hf Hf Hf O Hf O O O O O Hf O O O O O Hf O Hf Hf O Hf O O O Hf O Hf O O O O O Hf O O O O Al Al O O O O Lu Al O Al O Lu O O Al O O O Al", "tags": "10100011001001011011010010101011010110001111011001101101000110010101100012212221222112122222121212221112112111221111212111212122111122222121112111111111111111111111", "positions_angstrom": [[6.822, 7.56, 10.784], [5.356, 6.507, 6.089], [5.49, 1.625, 9.416], [4.18, 5.397, 5.928], [1.628, 4.806, 5.857], [1.114, 8.47, 8.023], [4.653, 2.615, 10.352], [6.112, 4.13, 11.952], [8.049, 5.33, 6.301], [6.78, 2.412, 8.754], [10.234, 0.616, 12.389], [6.089, 2.103, 6.237], [2.906, 4.525, 8.152], [3.912, 3.612, 12.696], [0.042, 10.028, 6.224], [8.892, 3.049, 12.784], [7.582, 6.35, 9.989], [6.75, 5.894, 5.496], [2.94, 5.606, 9.355], [7.58, 8.99, 10.916], [1.043, 8.726, 6.431], [5.426, 7.93, 10.047], [2.514, 9.02, 5.872], [9.442, 9.755, 8.557], [0.559, 1.936, 9.636], [4.476, 9.098, 7.775], [6.769, 6.795, 12.213], [7.927, 3.803, 6.809], [2.071, 9.976, 12.697], [8.487, 1.21, 7.006], [0.616, 4.569, 10.57], [1.142, 3.412, 9.581], [0.017, 8.71, 9.181], [0.737, 4.086, 12.073], [3.513, 2.834, 6.215], [6.786, 9.483, 14.339], [9.137, 1.694, 11.871], [0.571, 7.324, 5.771], [4.574, 1.642, 6.588], [4.758, 7.742, 8.609], [5.34, 3.754, 13.49], [1.547, 1.048, 10.55], [5.806, 0.312, 10.296], [6.063, 9.785, 12.889], [0.358, 5.767, 6.21], [9.588, 2.05, 10.352], [0.582, 9.204, 10.61], [5.62, 6.753, 7.672], [9.351, 6.058, 8.735], [1.59, 5.8, 10.211], [9.538, 4.93, 10.061], [4.083, 9.208, 6.194], [4.108, 5.172, 10.414], [2.53, 7.489, 15.546], [9.804, 0.37, 7.428], [9.756, 7.381, 9.516], [4.896, 7.964, 5.47], [0.142, 5.61, 7.83], [4.504, 1.344, 8.193], [7.693, 1.029, 11.826], [3.491, 3.332, 15.987], [0.369, 1.413, 8.133], [4.37, 0.25, 5.771], [4.588, 3.909, 11.239], [9.456, 5.36, 5.474], [3.661, 8.665, 15.416], [3.315, 7.041, 8.776], [1.013, 10.414, 11.592], [6.765, 10.27, 11.496], [8.207, 6.273, 7.621], [3.06, 4.377, 6.529], [7.349, 2.369, 7.218], [5.237, 8.741, 16.885], [10.377, 5.142, 23.085], [6.88, 7.949, 23.14], [8.382, 10.194, 18.914], [1.63, 9.1, 22.709], [10.379, 10.392, 23.086], [8.628, 3.85, 22.714], [3.442, 1.066, 19.532], [1.629, 7.631, 21.319], [1.627, 5.106, 21.127], [3.378, 5.143, 23.08], [2.487, 6.284, 14.469], [0.668, 0.65, 15.104], [3.379, 1.267, 21.61], [2.004, 4.226, 17.898], [8.631, 9.1, 22.713], [6.876, 2.7, 23.141], [6.878, 1.264, 21.616], [1.628, 3.851, 22.708], [8.626, 2.379, 21.327], [4.727, 3.644, 18.698], [3.38, 6.517, 21.61], [8.584, 5.736, 18.851], [5.137, 10.356, 21.128], [8.966, 8.294, 18.689], [3.38, 7.953, 23.136], [5.134, 5.107, 21.129], [5.129, 3.85, 22.711], [1.233, 8.352, 18.343], [3.487, 6.389, 19.489], [2.304, 10.239, 14.638], [8.629, 7.63, 21.324], [10.875, 4.17, 15.02], [6.564, 1.066, 19.592], [8.628, 5.103, 21.13], [1.835, 10.226, 18.976], [10.145, 8.073, 17.107], [3.261, 2.557, 17.826], [5.131, 7.631, 21.322], [10.376, 1.264, 21.613], [6.445, 9.513, 18.284], [10.402, 0.559, 19.286], [6.462, 8.06, 15.07], [6.902, 6.594, 19.576], [8.628, 10.354, 21.131], [2.189, 4.807, 15.793], [6.878, 5.141, 23.088], [3.858, 9.398, 18.292], [6.11, 2.397, 13.93], [4.931, 1.295, 17.478], [1.627, 10.356, 21.126], [7.922, 5.246, 11.664], [10.382, 7.952, 23.136], [6.581, 2.547, 18.156], [5.132, 9.1, 22.711], [1.626, 2.379, 21.319], [1.724, 6.128, 18.612], [9.467, 9.946, 16.769], [8.296, 1.515, 17.982], [10.426, 6.207, 19.484], [6.88, 6.514, 21.614], [5.129, 2.381, 21.321], [10.378, 6.515, 21.612], [6.879, 10.39, 23.089], [3.38, 10.393, 23.079], [7.055, 4.467, 18.387], [3.377, 2.703, 23.134], [0.537, 6.095, 16.714], [5.277, 5.564, 18.96], [8.632, 6.448, 16.849], [10.379, 2.702, 23.138], [2.902, 6.569, 16.87], [9.573, 4.017, 17.694], [10.13, 4.264, 13.399], [5.044, 0.056, 19.132], [1.769, 1.167, 17.573], [8.276, 4.496, 15.118], [6.458, 2.71, 16.212], [8.367, 9.71, 14.185], [10.185, 1.958, 17.239], [5.23, 1.479, 15.596], [5.537, 6.762, 17.257], [7.651, 2.858, 14.917], [6.088, -0.109, 15.523], [6.779, 6.076, 15.612], [9.264, 5.707, 12.915], [8.912, 1.788, 15.343], [9.483, 0.162, 15.1], [3.717, 0.976, 14.909], [1.206, 8.464, 15.536], [5.46, 4.951, 14.487], [9.657, 4.977, 16.221]]}, "run_times": ["melt and quench of 2 cells with the learned potential PET-MAD, 64 runs (164 atoms): 2,126 to 6,002 s each on 4 vCPUs (AMD EPYC, Intel Xeon).", "r²SCAN relaxation, 128 runs (164 atoms): 113 to 1,000 s each on 16 vCPUs (AMD EPYC, Intel Xeon).", "HSE06 single point, 4 runs (164 atoms): 379 to 558 s each on 16 vCPUs (AMD EPYC)."]}